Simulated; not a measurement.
{"formula": "Ce2N2Se", "space_group": "P-3m1", "property": "electric field gradients and quadrupole couplings", "method": {"name": "r²SCAN", "program": "dft", "known_error": "In our tests on 74 crystals, 83 quadrupole couplings of various elements lay typically 10% from the measured ones, and within 25% four times in five, though small ones can be far off."}, "notes": ["The gradients are for atoms at rest. Vzz is the tensor's principal value of largest size. A coupling is the size of eQVzz/h, for the isotope's tabulated quadrupole moment Q (Stone, IAEA, INDC(NDS)-0833, 2021).", "Spin–orbit coupling is left out, which can move the gradients at and beside Ce. In our tests it moved some heavy elements' by next to nothing, and Bi's in Bi₂Se₃ by over half.", "The remaining notes are on the crystal's structure and ground state.", "The gap in r²SCAN is typically 20 to 30% too narrow, by our tests."], "structure": {"cell": {"a": 3.929, "c": 6.984}, "sites": [["Ce", "2d", "1/3", "2/3", 0.2972], ["N", "2d", "1/3", "2/3", 0.6239], ["Se", "1a", 0, 0, 0]], "relaxed_in": "r²SCAN", "starting_structure": "a calculated one from the Materials Project"}, "values": {"sites": {"Ce": {"Vzz_1e21_V_per_m2": 0.76, "asymmetry": 0.0}, "N": {"Vzz_1e21_V_per_m2": -0.43, "asymmetry": 0.0, "Vzz_axis": "along c (towards a neighbouring Ce)", "isotope": "14N", "quadrupole_coupling_size_MHz": 0.213, "highest_NQR_line_MHz": 0.16}, "Se": {"Vzz_1e21_V_per_m2": 3.99, "asymmetry": 0.0}}}, "ground_state": {"method": "r²SCAN", "program": "dft", "energy_above_hull_meV_per_atom": 0, "magnetic_order": "none"}, "notes_on_the_results": {"notes": ["By Löwdin's projections, N's p orbital along the axis of Vzz holds 1.32 electrons, and the two across it 1.32 each on average. These counts move charge from anions to cations, so they compare only between sites with like neighbours, and to about 0.03 electron. In our tests an imbalance of under 0.2 electron followed the gradient poorly."]}, "run_times": {"this_property": ["r²SCAN single point with electric field gradients (5 atoms, 450 k-points): 15 s on 4 vCPUs (AMD EPYC).", "r²SCAN single point (5 atoms, 450 k-points): 13 s on 4 vCPUs (AMD EPYC).", "Together these used 1.9 vCPU-minutes."]}}